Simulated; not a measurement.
{"formula": "Rb3NaSe2", "space_group": "Ibam", "property": "orbital make-up of the electronic states", "method": {"name": "r²SCAN+rVV10, with Löwdin's projections of the states", "program": "our DFT code", "known_error": "In our tests on 61 crystals, our DFT code and VASP agreed within 0.05 eV on a centre and 1 point on a share nine times in ten, but another choice of orbitals often changes a share by 10 to 60% of itself, and typically moves a centre by 0.1 eV, or by 0.3 for an early metal's d and 0.7 for a metal's p."}, "notes": ["Our DFT code projects the states on free atoms' orbitals, made orthogonal by Löwdin's method, and our own script averages over energy, so counts and shares are approximate.", "A shell's centre is the mean energy of the middle 80% of its filled states, over all its element's atoms, and its marks are the means around their 10% and 90% points. Its count includes its share of the bonds, so a formally empty shell has one too.", "Energies are from the valence-band top, and states are counted down to −17 eV. A shell may have gaps between its marks, so its centre is a mean and needn't be a level. Weight in a distant band can pull a mark far out, and the centre too.", "The shares of the highest filled and the lowest empty state are means over any states that are degenerate with them. Those within 0.3 eV can differ, since a flatter band nearby can outweigh that state.", "These states are calculated without spin–orbit coupling, which would split Rb 4p and Se 4p.", "The remaining notes are on the crystal's structure and ground state.", "The gap in r²SCAN+rVV10 is typically 20 to 30% too narrow, by our tests."], "caution": "Some of these results are doubtful; see the notes after them.", "structure": {"cell": {"a": 7.769, "b": 15.789, "c": 6.977}, "sites": [["Rb", "4a", 0, 0, 0.25], ["Rb", "8j", 0.2069, 0.3206, 0], ["Na", "4b", 0.5, 0, 0.25], ["Se", "8j", 0.2118, 0.6105, 0]], "relaxed_in": "r²SCAN+rVV10", "starting_structure": "a calculated one from the Alexandria database"}, "values": {"filled_shells": {"Rb 4p": {"electrons_per_atom": 6.0, "centre_eV": -10.86, "lower_mark_eV": -11.3, "upper_mark_eV": -10.4}, "Se 4p": {"electrons_per_atom": 5.4, "centre_eV": -0.43, "lower_mark_eV": -1.0, "upper_mark_eV": -0.1}}, "shares_within_0.3_eV_of_the_valence_band_top_percent": {"Se 4p": 95, "the rest": 5}, "shares_within_0.3_eV_of_the_conduction_band_bottom_percent": {"Se 4p": 5, "the rest": 95}, "shares_of_the_highest_filled_state_percent": {"Se 4p": 96, "the rest": 4}, "shares_of_the_lowest_empty_state_percent": {"the rest": 100}}, "ground_state": {"method": "r²SCAN+rVV10", "program": "our DFT code", "energy_above_hull_meV_per_atom": 41, "magnetic_order": "none"}, "notes_on_the_results": {"notes": ["The highest energy at which Rb 4p holds most of the states is −10.29 eV, with no empty range between that and the next filled states.", "The rest of the states lies in shells that aren't named, such as most elements' outer s, or in no orbital, as between the atoms. At the conduction-band bottom it is so large that the named shells are a poor description. Most metals' empty p shells aren't projected on, so their neighbours' counts and shares take in part of that weight."]}, "run_times": {"this_property": ["Our DFT code, r²SCAN+rVV10 single point with density of states (12 atoms, 4×4×4 k-mesh, 9×9×9 k-mesh for the density of states): 54 s on 16 vCPUs (Intel Xeon)."]}}